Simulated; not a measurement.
{"series": "Ions by the loss of F from FeF(CO)ₙ, in the gas", "what_changes": "the number of CO ligands, n", "about": "These values are gathered from the members' own records, and the series may have further members that aren't given here. A pair of members is compared in the methods that have both. The methods disagree on it if two put it in opposite orders, each by more than any stated margin, and it's otherwise too close to tell if one is within that margin. Signs are counted likewise. A percentage is null where the mean size is within the margin. Agreement between methods doesn't show that they're right.", "quantities": [{"quantity": "the threshold at 0 K of dissociative attachment, with the electron on what is lost, in eV", "methods_and_checks": ["A threshold is the least energy that an electron has to bring for the parts at rest, with no barrier or resonance calculated, and a negative one means that the step gives out energy. Single points in PySCF, in a triple-zeta basis with diffuse functions (quadruple zeta for CCSD(T)), on ωB97X-D3(BJ) structures, with a shared spin–orbit shift and, unless the value is vertical, zero-point energy. A member may never have been made. Each ion has the lowest form that any start reached. Other isomers weren't searched for, and may lie lower. Thresholds of attachment aren't checked against measurements."], "members": [{"member": "e⁻ + FeF → Fe + F⁻", "note": "The quartet of FeF lies too close to its sextet to be sure of its spin.", "ωB97M-V": 1.16, "PBE0-D3(BJ)": 1.54, "r²SCAN-D4": 1.77, "B2GP-PLYP-D3(BJ)": 1.24, "CCSD(T)": 1.36}, {"member": "e⁻ + FeF(CO) → Fe(CO) + F⁻", "note": "The methods disagree on the spin of Fe(CO): in CCSD(T) the triplet, at the anion's structure, is 0.06 eV below the relaxed quintet that is given, in electronic energy. The methods disagree on the spin of Fe(CO): the triplet is lower in ωB97M-V, by up to 0.18 eV. The relaxed Fe(CO) is taken as the quintet in every method. In the reference determinant of B2GP-PLYP-D3(BJ), FeF(CO) is a mixture of spins (⟨S²⟩ is 4.07, against 3.75 for a pure quartet), which makes B2GP-PLYP-D3(BJ) less sure.", "ωB97M-V": 2.48, "PBE0-D3(BJ)": 2.36, "r²SCAN-D4": 2.47, "B2GP-PLYP-D3(BJ)": 2.4, "CCSD(T)": 2.49}, {"member": "e⁻ + FeF(CO)2 → Fe(CO)2 + F⁻", "note": "The methods disagree on the spin of FeF(CO)2: the doublet is lower in r²SCAN-D4 and B2GP-PLYP-D3(BJ), by up to 0.37 eV. The relaxed FeF(CO)2 is taken as the quartet in every method. The double hybrid lies 0.93 eV outside the other functionals' range for this value. Either side may be wrong, as where one determinant describes a species badly. Its own record has more doubts.", "ωB97M-V": 1.76, "PBE0-D3(BJ)": 1.79, "r²SCAN-D4": 1.97, "B2GP-PLYP-D3(BJ)": 0.83, "CCSD(T)": 1.55}, {"member": "e⁻ + FeF(CO)3 → Fe(CO)3 + F⁻", "note": "The methods disagree on the spin of FeF(CO)3: the doublet is lower in r²SCAN-D4, by up to 0.13 eV. The relaxed FeF(CO)3 is taken as the quartet in every method. CCSD(T) is unsure, since its triples move it by 0.60 eV for this value. Its own record has more doubts.", "ωB97M-V": 1.34, "PBE0-D3(BJ)": 1.12, "r²SCAN-D4": 0.9, "B2GP-PLYP-D3(BJ)": 0.55, "CCSD(T)": 1.12}, {"member": "e⁻ + FeF(CO)4 → Fe(CO)4 + F⁻", "note": "The methods disagree on the spin of Fe(CO)4: the singlet is lower in B2GP-PLYP-D3(BJ), by up to 1.11 eV. The relaxed Fe(CO)4 is taken as the triplet in every method. In the reference determinant of B2GP-PLYP-D3(BJ), Fe(CO)4 is a mixture of spins (⟨S²⟩ is 2.44, against 2.00 for a pure triplet), which makes B2GP-PLYP-D3(BJ) less sure.", "ωB97M-V": 0.63, "PBE0-D3(BJ)": 0.43, "r²SCAN-D4": 0.47, "B2GP-PLYP-D3(BJ)": 0.41}], "agreement": {"margin": 0.05, "all methods": {"on_each_member's_sign": {"agree": 5, "disagree": 0}, "on_each_pair's_order": {"agree": 8, "disagree": 2}}, "PBE0-D3(BJ) against ωB97M-V": {"on_each_member's_sign": {"agree": 5, "disagree": 0}, "on_each_pair's_order": {"agree": 9, "disagree": 1}, "mean_difference": -0.026, "mean_absolute_difference_as_percent_of_the_mean_size": 12.9, "mean_absolute_difference_in_changes_between_members_as_percent_of_their_mean_size": 33.3}, "r²SCAN-D4 against ωB97M-V": {"on_each_member's_sign": {"agree": 5, "disagree": 0}, "on_each_pair's_order": {"agree": 9, "disagree": 1}, "mean_difference": 0.042, "mean_absolute_difference_as_percent_of_the_mean_size": 19.4, "mean_absolute_difference_in_changes_between_members_as_percent_of_their_mean_size": 57.4}, "B2GP-PLYP-D3(BJ) against ωB97M-V": {"on_each_member's_sign": {"agree": 5, "disagree": 0}, "on_each_pair's_order": {"agree": 8, "disagree": 2}, "mean_difference": -0.388, "mean_absolute_difference_as_percent_of_the_mean_size": 28.5, "mean_absolute_difference_in_changes_between_members_as_percent_of_their_mean_size": 63.5}, "CCSD(T) against ωB97M-V": {"on_each_member's_sign": {"agree": 4, "disagree": 0}, "on_each_pair's_order": {"agree": 5, "disagree": 1}, "mean_difference": -0.055, "mean_absolute_difference_as_percent_of_the_mean_size": 9.5, "mean_absolute_difference_in_changes_between_members_as_percent_of_their_mean_size": 33.8}}}, {"quantity": "the threshold at 0 K of dissociative ionisation, in eV", "methods_and_checks": ["A threshold is the least energy that an electron has to bring for the parts at rest, with no barrier or resonance calculated, and a negative one means that the step gives out energy. Single points in PySCF, in a triple-zeta basis with diffuse functions (quadruple zeta for CCSD(T)), on ωB97X-D3(BJ) structures, with a shared spin–orbit shift and, unless the value is vertical, zero-point energy. A member may never have been made. Each ion has the lowest form that any start reached. Other isomers weren't searched for, and may lie lower. The check that follows covers only the members that are marked as within it. On 16 measured thresholds of dissociative ionisation (of halomethanes, three hydrides and three carbonyls), ωB97M-V is off by a mean of 0.25 eV (2.1%), which passes the limit of 3% that was set beforehand, as do its trends."], "members": [{"member": "e⁻ + FeF → Fe⁺ + F + 2 e⁻", "note": "The methods disagree on the spin of Fe⁺: the quartet is lower in ωB97M-V, by up to 0.13 eV. The relaxed Fe⁺ is taken as the sextet in every method. The quartet of FeF lies too close to its sextet to be sure of its spin.", "ωB97M-V": 12.56, "PBE0-D3(BJ)": 12.42, "r²SCAN-D4": 12.8, "B2GP-PLYP-D3(BJ)": 12.39, "CCSD(T)": 12.58}, {"member": "e⁻ + FeF(CO) → Fe(CO)⁺ + F + 2 e⁻", "note": "ωB97M-V is 0.42 eV from CCSD(T) for this value, so the main value is unsure. In the reference determinant of B2GP-PLYP-D3(BJ), FeF(CO) is a mixture of spins (⟨S²⟩ is 4.07, against 3.75 for a pure quartet), which makes B2GP-PLYP-D3(BJ) less sure.", "ωB97M-V": 12.11, "PBE0-D3(BJ)": 12.28, "r²SCAN-D4": 12.81, "B2GP-PLYP-D3(BJ)": 12.35, "CCSD(T)": 12.53}, {"member": "e⁻ + FeF(CO)2 → Fe(CO)2⁺ + F + 2 e⁻", "note": "The methods disagree on the spin of FeF(CO)2: the doublet is lower in r²SCAN-D4 and B2GP-PLYP-D3(BJ), by up to 0.37 eV. The relaxed FeF(CO)2 is taken as the quartet in every method. In the reference determinant of CCSD(T), FeF(CO)2 is a mixture of spins (⟨S²⟩ is 4.07, against 3.75 for a pure quartet), which makes CCSD(T) and B2GP-PLYP-D3(BJ) less sure.", "ωB97M-V": 11.38, "PBE0-D3(BJ)": 11.42, "r²SCAN-D4": 11.9, "B2GP-PLYP-D3(BJ)": 11.01, "CCSD(T)": 11.54}, {"member": "e⁻ + FeF(CO)3 → Fe(CO)3⁺ + F + 2 e⁻", "note": "The methods disagree on the spin of FeF(CO)3: the doublet is lower in r²SCAN-D4, by up to 0.13 eV. The relaxed FeF(CO)3 is taken as the quartet in every method. In the reference determinant of B2GP-PLYP-D3(BJ), FeF(CO)3 is a mixture of spins (⟨S²⟩ is 4.19, against 3.75 for a pure quartet), which makes B2GP-PLYP-D3(BJ) less sure.", "ωB97M-V": 11.3, "PBE0-D3(BJ)": 11.39, "r²SCAN-D4": 12.02, "B2GP-PLYP-D3(BJ)": 11.21, "CCSD(T)": 11.62}, {"member": "e⁻ + FeF(CO)4 → Fe(CO)4⁺ + F + 2 e⁻", "note": "The methods disagree on the spin of Fe(CO)4⁺: the quartet is lower in ωB97M-V, by up to 0.05 eV. The relaxed Fe(CO)4⁺ is taken as the doublet in every method.", "ωB97M-V": 10.92, "PBE0-D3(BJ)": 10.94, "r²SCAN-D4": 11.5, "B2GP-PLYP-D3(BJ)": 11.32}], "agreement": {"margin": 0.05, "all methods": {"on_each_member's_sign": {"agree": 5, "disagree": 0}, "on_each_pair's_order": {"agree": 6, "disagree": 3, "too_close_to_tell": 1}}, "PBE0-D3(BJ) against ωB97M-V": {"on_each_member's_sign": {"agree": 5, "disagree": 0}, "on_each_pair's_order": {"agree": 9, "disagree": 0, "too_close_to_tell": 1}, "mean_difference": 0.036, "mean_absolute_difference_as_percent_of_the_mean_size": 0.8, "mean_absolute_difference_in_changes_between_members_as_percent_of_their_mean_size": 16.9}, "r²SCAN-D4 against ωB97M-V": {"on_each_member's_sign": {"agree": 5, "disagree": 0}, "on_each_pair's_order": {"agree": 8, "disagree": 1, "too_close_to_tell": 1}, "mean_difference": 0.552, "mean_absolute_difference_as_percent_of_the_mean_size": 4.7, "mean_absolute_difference_in_changes_between_members_as_percent_of_their_mean_size": 27.9}, "B2GP-PLYP-D3(BJ) against ωB97M-V": {"on_each_member's_sign": {"agree": 5, "disagree": 0}, "on_each_pair's_order": {"agree": 6, "disagree": 3, "too_close_to_tell": 1}, "mean_difference": 0.002, "mean_absolute_difference_as_percent_of_the_mean_size": 2.2, "mean_absolute_difference_in_changes_between_members_as_percent_of_their_mean_size": 47.7}, "CCSD(T) against ωB97M-V": {"on_each_member's_sign": {"agree": 4, "disagree": 0}, "on_each_pair's_order": {"agree": 4, "disagree": 1, "too_close_to_tell": 1}, "mean_difference": 0.23, "mean_absolute_difference_as_percent_of_the_mean_size": 1.9, "mean_absolute_difference_in_changes_between_members_as_percent_of_their_mean_size": 30.2}}}, {"quantity": "the threshold at 0 K of dissociative attachment, with the electron on what remains, in eV", "methods_and_checks": ["A threshold is the least energy that an electron has to bring for the parts at rest, with no barrier or resonance calculated, and a negative one means that the step gives out energy. Single points in PySCF, in a triple-zeta basis with diffuse functions (quadruple zeta for CCSD(T)), on ωB97X-D3(BJ) structures, with a shared spin–orbit shift and, unless the value is vertical, zero-point energy. A member may never have been made. Each ion has the lowest form that any start reached. Other isomers weren't searched for, and may lie lower. Thresholds of attachment aren't checked against measurements."], "members": [{"member": "e⁻ + FeF → Fe⁻ + F", "note": "ωB97M-V is 0.40 eV from CCSD(T) for this value, so the main value is unsure. The quartet of FeF lies too close to its sextet to be sure of its spin.", "ωB97M-V": 4.38, "PBE0-D3(BJ)": 4.53, "r²SCAN-D4": 4.59, "B2GP-PLYP-D3(BJ)": 4.53, "CCSD(T)": 4.78}, {"member": "e⁻ + FeF(CO) → Fe(CO)⁻ + F", "note": "In the reference determinant of B2GP-PLYP-D3(BJ), FeF(CO) is a mixture of spins (⟨S²⟩ is 4.07, against 3.75 for a pure quartet), which makes B2GP-PLYP-D3(BJ) less sure. In ωB97M-V, Fe(CO)⁻ is a mixture of spins (⟨S²⟩ is 4.17, against 3.75 for a pure quartet), and no energy is corrected for that.", "ωB97M-V": 4.84, "PBE0-D3(BJ)": 4.74, "r²SCAN-D4": 4.86, "B2GP-PLYP-D3(BJ)": 5.03, "CCSD(T)": 4.63}, {"member": "e⁻ + FeF(CO)2 → Fe(CO)2⁻ + F", "note": "The methods disagree on the spin of FeF(CO)2: the doublet is lower in r²SCAN-D4 and B2GP-PLYP-D3(BJ), by up to 0.37 eV. The relaxed FeF(CO)2 is taken as the quartet in every method. The methods disagree on the spin of Fe(CO)2⁻: the quartet is lower in r²SCAN-D4, by up to 0.31 eV. The relaxed Fe(CO)2⁻ is taken as the doublet in every method. Its own record has more doubts.", "ωB97M-V": 4.23, "PBE0-D3(BJ)": 3.98, "r²SCAN-D4": 4.03, "B2GP-PLYP-D3(BJ)": 4.03, "CCSD(T)": 4.06}, {"member": "e⁻ + FeF(CO)3 → Fe(CO)3⁻ + F", "note": "The methods disagree on the spin of FeF(CO)3: the doublet is lower in r²SCAN-D4, by up to 0.13 eV. The relaxed FeF(CO)3 is taken as the quartet in every method. The methods disagree on the spin of Fe(CO)3⁻: the quartet is lower in B2GP-PLYP-D3(BJ), by up to 0.21 eV. The relaxed Fe(CO)3⁻ is taken as the doublet in every method. Its own record has more doubts.", "ωB97M-V": 3.32, "PBE0-D3(BJ)": 2.76, "r²SCAN-D4": 2.27, "B2GP-PLYP-D3(BJ)": 2.42, "CCSD(T)": 2.71}, {"member": "e⁻ + FeF(CO)4 → Fe(CO)4⁻ + F", "note": "ωB97M-V lies 0.36 eV outside the other functionals' range for this value, so the main value is unsure. In smaller compounds of transition metals where it did so, CCSD(T) usually lay towards the others. In the reference determinant of B2GP-PLYP-D3(BJ), Fe(CO)4⁻ is a mixture of spins (⟨S²⟩ is 1.73, against 0.75 for a pure doublet), which makes B2GP-PLYP-D3(BJ) less sure.", "ωB97M-V": 2.04, "PBE0-D3(BJ)": 1.47, "r²SCAN-D4": 1.18, "B2GP-PLYP-D3(BJ)": 1.69}], "agreement": {"margin": 0.05, "all methods": {"on_each_member's_sign": {"agree": 5, "disagree": 0}, "on_each_pair's_order": {"agree": 9, "disagree": 1}}, "PBE0-D3(BJ) against ωB97M-V": {"on_each_member's_sign": {"agree": 5, "disagree": 0}, "on_each_pair's_order": {"agree": 10, "disagree": 0}, "mean_difference": -0.266, "mean_absolute_difference_as_percent_of_the_mean_size": 8.7, "mean_absolute_difference_in_changes_between_members_as_percent_of_their_mean_size": 28.5}, "r²SCAN-D4 against ωB97M-V": {"on_each_member's_sign": {"agree": 5, "disagree": 0}, "on_each_pair's_order": {"agree": 10, "disagree": 0}, "mean_difference": -0.376, "mean_absolute_difference_as_percent_of_the_mean_size": 12.4, "mean_absolute_difference_in_changes_between_members_as_percent_of_their_mean_size": 51.1}, "B2GP-PLYP-D3(BJ) against ωB97M-V": {"on_each_member's_sign": {"agree": 5, "disagree": 0}, "on_each_pair's_order": {"agree": 10, "disagree": 0}, "mean_difference": -0.222, "mean_absolute_difference_as_percent_of_the_mean_size": 9.5, "mean_absolute_difference_in_changes_between_members_as_percent_of_their_mean_size": 40.2}, "CCSD(T) against ωB97M-V": {"on_each_member's_sign": {"agree": 4, "disagree": 0}, "on_each_pair's_order": {"agree": 5, "disagree": 1}, "mean_difference": -0.148, "mean_absolute_difference_as_percent_of_the_mean_size": 8.3, "mean_absolute_difference_in_changes_between_members_as_percent_of_their_mean_size": 65.2}}}]}